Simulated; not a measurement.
{"material": "amorphous ZrO₂ on 3C-SiC", "family": "amorphous insulators on silicon, germanium and other cubic channels", "design": {"channel": "3C-SiC", "host": "Zr", "guest": "Zr", "share": 0.1, "nitrogen": 0}, "what": "one periodic stack of amorphous ZrO₂ and 3C-SiC(001), with two interfaces", "formula": "Zr26C60O72Si70", "method": "A stack is periodic, with two abrupt interfaces on 3C-SiC(001), and has no native oxide, interlayer, hydrogen or fixed charge. Both of the channel's faces end in Si. The insulator has just enough extra anions to take the electrons of the faces' cut bonds. The insulator was melted and quenched between the faces by the learned potential PET-MAD, with every mass set to 25 u, under restraints that keep the channel whole, its back bonds free of anions, the anions apart and the film unpolarised. Then r²SCAN relaxed it for up to about eight steps at one k-point, with the channel's inner planes held, and lined up the two sides by the potentials at their atoms. The insulator's edges are medians over 6 cells of the glass alone, which PET-MAD quenched and r²SCAN relaxed. They are from PBE0 with 1/ε∞ of exact exchange, in one snapshot of PET-MAD's zero-point and 300 K vibrations. The channel's edges are HSE06's at r²SCAN's lattice, with the valence edge raised as spin–orbit coupling raises r²SCAN's. The code is our DFT code, but for the channel's lattice and spin–orbit shift and the glass's ε∞, which are VASP's.", "check_against_measurements": {"summary": "This method failed its check, against internal photoemission from one group on 12 channels and photoemission from seven groups on silicon. Between channels, a change in the insulator's conduction edge over the channel's valence edge was 0.68 eV off (root mean square), where 0.5 was allowed and predicting no change gives 0.70. A change of insulator was 0.69 eV off for electrons, against 0.64, and 0.87 for holes, against 0.92. Without silica, both were about twice as far off as predicting no change. Against internal photoemission, the conduction edges of insulators other than silica lay 0.5 eV too low on silicon, on average, and 0.5 eV too high on germanium. Barriers for holes were 0.7 eV too high on average, and Al₂O₃'s and HfO₂'s on silicon 0.9 to 2.3 eV too high. Nine of the alloy channels weren't compared, SiGe among them. The channel's gap, which the barrier for electrons subtracts, is unchecked, as are the density, the permittivity and the bonds.", "properties": {}}, "caveats": ["The potential feels no long-range field, and it sets where the ions near the interface end up, and so the interface's dipole. Melting eight pairs again in r²SCAN moved their mean barriers by up to 0.7 eV, and the standard errors leave that out.", "A stack has a gap if r²SCAN gives it over 0.3 eV at its one k-point. The others are averaged in, and the mean is unsound if they are the majority.", "By our own rule, a cell is partly crystallised if its cations' strongest Bragg peak is over half a perfect crystal's. Glassy ones have 0.15 to 0.4 of it, and some lie between.", "The hybrid's gaps of these glasses can miss those of real films by about 2 eV either way. Silica's is 9.9 eV against a measured 8.9 (Afanas'ev and Stesmans, 2000)."], "this_stack": {"electron_barrier_ev": 2.263, "hole_barrier_ev": 0.964, "r2scan_gap_at_one_k_point_ev": 2.682}, "mean_of_all_stacks": {"electron_barrier_ev": 1.965, "hole_barrier_ev": 1.262, "percent_with_a_gap": 100.0}, "partly_crystallised": false, "strongest_bragg_peak_of_the_cations": 0.342, "mean_atom_of_the_channel_faces": {"bonds_to_insulator_anions": 2.0, "bonds_to_insulator_cations": 0.0, "bonds_along_the_face": 0.0, "share_with_under_four_bonds": 0.0}, "largest_force_left_ev_angstrom": 0.038, "quench_ps": 13.8, "structure_from_learned_potential": {"lattice_angstrom": [[8.708, 4.354, 0.0], [-4.354, 8.708, 0.0], [0.0, 0.0, 29.07]], "sites_fractional": [["Si", 0.9785, 0.9818, 0.453], ["Si", 0.3248, 0.1208, 0.4553], ["Si", 0.1878, 0.3969, 0.4461], ["Si", 0.471, 0.4935, 0.4503], ["Si", 0.4001, 0.8, 0.4466], ["Si", 0.6851, 0.8946, 0.4457], ["Si", 0.6141, 0.2061, 0.4468], ["Si", 0.9009, 0.3012, 0.4488], ["Si", 0.827, 0.6195, 0.4535], ["Si", 0.1205, 0.7065, 0.4434], ["C", 0.2514, 0.2482, 0.4122], ["C", 0.3495, 0.9585, 0.4152], ["C", 0.4468, 0.6479, 0.411], ["C", 0.5484, 0.354, 0.4124], ["C", 0.6503, 0.0503, 0.4107], ["C", 0.7501, 0.7473, 0.4116], ["C", 0.8493, 0.4571, 0.4152], ["C", 0.9516, 0.1442, 0.4153], ["C", 0.0502, 0.8534, 0.4102], ["C", 0.1516, 0.5494, 0.4092], ["Si", 0.1013, 0.1955, 0.3756], ["Si", 0.2009, 0.9059, 0.375], ["Si", 0.3005, 0.5993, 0.3726], ["Si", 0.4, 0.3, 0.3741], ["Si", 0.4985, 0.0022, 0.3743], ["Si", 0.5997, 0.696, 0.3744], ["Si", 0.6991, 0.4053, 0.3757], ["Si", 0.8019, 0.0986, 0.3744], ["Si", 0.9001, 0.8, 0.3734], ["Si", 0.9986, 0.5014, 0.3741], ["C", 0.15, 0.05, 0.337], ["C", 0.45, 0.15, 0.337], ["C", 0.35, 0.45, 0.337], ["C", 0.65, 0.55, 0.337], ["C", 0.55, 0.85, 0.337], ["C", 0.85, 0.95, 0.337], ["C", 0.75, 0.25, 0.337], ["C", 0.05, 0.35, 0.337], ["C", 0.95, 0.65, 0.337], ["C", 0.25, 0.75, 0.337], ["Si", 0.0, 0.0, 0.2996], ["Si", 0.3, 0.1, 0.2996], ["Si", 0.2, 0.4, 0.2996], ["Si", 0.5, 0.5, 0.2996], ["Si", 0.4, 0.8, 0.2996], ["Si", 0.7, 0.9, 0.2996], ["Si", 0.6, 0.2, 0.2996], ["Si", 0.9, 0.3, 0.2996], ["Si", 0.8, 0.6, 0.2996], ["Si", 0.1, 0.7, 0.2996], ["C", 0.25, 0.25, 0.2621], ["C", 0.35, 0.95, 0.2621], ["C", 0.45, 0.65, 0.2621], ["C", 0.55, 0.35, 0.2621], ["C", 0.65, 0.05, 0.2621], ["C", 0.75, 0.75, 0.2621], ["C", 0.85, 0.45, 0.2621], ["C", 0.95, 0.15, 0.2621], ["C", 0.05, 0.85, 0.2621], ["C", 0.15, 0.55, 0.2621], ["Si", 0.1, 0.2, 0.2247], ["Si", 0.2, 0.9, 0.2247], ["Si", 0.3, 0.6, 0.2247], ["Si", 0.4, 0.3, 0.2247], ["Si", 0.5, 1.0, 0.2247], ["Si", 0.6, 0.7, 0.2247], ["Si", 0.7, 0.4, 0.2247], ["Si", 0.8, 0.1, 0.2247], ["Si", 0.9, 0.8, 0.2247], ["Si", 1.0, 0.5, 0.2247], ["C", 0.15, 0.05, 0.1872], ["C", 0.45, 0.15, 0.1872], ["C", 0.35, 0.45, 0.1872], ["C", 0.65, 0.55, 0.1872], ["C", 0.55, 0.85, 0.1872], ["C", 0.85, 0.95, 0.1872], ["C", 0.75, 0.25, 0.1872], ["C", 0.05, 0.35, 0.1872], ["C", 0.95, 0.65, 0.1872], ["C", 0.25, 0.75, 0.1872], ["Si", 0.0, 0.0, 0.1498], ["Si", 0.3, 0.1, 0.1498], ["Si", 0.2, 0.4, 0.1498], ["Si", 0.5, 0.5, 0.1498], ["Si", 0.4, 0.8, 0.1498], ["Si", 0.7, 0.9, 0.1498], ["Si", 0.6, 0.2, 0.1498], ["Si", 0.9, 0.3, 0.1498], ["Si", 0.8, 0.6, 0.1498], ["Si", 0.1, 0.7, 0.1498], ["C", 0.25, 0.25, 0.1123], ["C", 0.35, 0.95, 0.1123], ["C", 0.45, 0.65, 0.1123], ["C", 0.55, 0.35, 0.1123], ["C", 0.65, 0.05, 0.1123], ["C", 0.75, 0.75, 0.1123], ["C", 0.85, 0.45, 0.1123], ["C", 0.95, 0.15, 0.1123], ["C", 0.05, 0.85, 0.1123], ["C", 0.15, 0.55, 0.1123], ["Si", 0.1006, 0.2015, 0.0755], ["Si", 0.1992, 0.8989, 0.0756], ["Si", 0.2961, 0.5974, 0.0729], ["Si", 0.3997, 0.2977, 0.0746], ["Si", 0.5014, 0.9969, 0.0756], ["Si", 0.5998, 0.699, 0.0749], ["Si", 0.6996, 0.4006, 0.0752], ["Si", 0.7982, 0.1028, 0.0755], ["Si", 0.9, 0.8025, 0.0745], ["Si", 0.0041, 0.5029, 0.073], ["C", 0.1492, 0.0493, 0.0392], ["C", 0.4526, 0.1442, 0.0382], ["C", 0.3461, 0.4435, 0.0344], ["C", 0.6495, 0.5487, 0.0373], ["C", 0.5492, 0.8482, 0.037], ["C", 0.8467, 0.9554, 0.038], ["C", 0.7494, 0.2524, 0.0373], ["C", 0.0537, 0.3499, 0.0357], ["C", 0.9539, 0.6563, 0.0343], ["C", 0.2462, 0.7519, 0.0355], ["Si", 0.9923, 0.0214, 0.0029], ["Si", 0.3054, 0.0806, 0.0033], ["Si", 0.2072, 0.3647, 0.9948], ["Si", 0.5002, 0.4956, 0.0005], ["Si", 0.4012, 0.7918, 0.0003], ["Si", 0.6996, 0.9013, 0.0007], ["Si", 0.6001, 0.1982, 0.0011], ["Si", 0.8981, 0.3082, 0.0011], ["Si", 0.7989, 0.6026, 0.0009], ["Si", 0.0925, 0.7373, 0.9951], ["Zr", 0.4331, 0.3315, 0.8389], ["Zr", 0.9303, 0.8057, 0.5382], ["O", 0.4326, 0.2915, 0.6675], ["O", 0.4611, 0.8061, 0.8737], ["O", 0.2038, 0.7527, 0.8602], ["O", 0.8137, 0.3739, 0.6551], ["O", 0.5611, 0.5367, 0.4926], ["Zr", 0.833, 0.5544, 0.6977], ["O", 0.7457, 0.7497, 0.9764], ["O", 0.1196, 0.2118, 0.6081], ["O", 0.134, 0.6833, 0.9455], ["O", 0.5756, 0.7739, 0.7916], ["O", 0.1023, 0.0076, 0.8717], ["O", 0.6971, 0.2836, 0.7409], ["O", 0.0069, 0.3684, 0.7076], ["O", 0.3303, 0.9397, 0.8022], ["O", 0.9171, 0.0033, 0.6803], ["O", 0.1858, 0.5636, 0.6645], ["Zr", 0.4908, 0.3821, 0.7329], ["Zr", 0.3794, 0.6863, 0.81], ["O", 0.5501, 0.3463, 0.9742], ["Zr", 0.7955, 0.8488, 0.6391], ["Zr", 0.7128, 0.1597, 0.8044], ["O", 0.3436, 0.5118, 0.8604], ["O", 0.8537, 0.2492, 0.8544], ["Zr", 0.2968, 0.2241, 0.5664], ["O", 0.4501, 0.6443, 0.9744], ["Zr", 0.1996, 0.3498, 0.6635], ["O", 0.2444, 0.1435, 0.5035], ["O", 0.183, 0.1406, 0.69], ["O", 0.1978, 0.8209, 0.6461], ["O", 0.4643, 0.5028, 0.7861], ["O", 0.7757, 0.6599, 0.5051], ["Zr", 0.6645, 0.8203, 0.856], ["Zr", 0.6144, 0.3663, 0.6311], ["O", 0.8137, 0.8804, 0.901], ["O", 0.9587, 0.9265, 0.5965], ["O", 0.1677, 0.2281, 0.7866], ["O", 0.3242, 0.4412, 0.4755], ["Zr", 0.0988, 0.4339, 0.7699], ["Zr", 0.5657, 0.8587, 0.7282], ["O", 0.3843, 0.745, 0.7339], ["O", 0.6925, 0.6131, 0.8588], ["Zr", 0.3204, 0.9602, 0.8684], ["O", 0.0359, 0.8883, 0.9725], ["Zr", 0.988, 0.8216, 0.8768], ["O", 0.4032, 0.7059, 0.5701], ["O", 0.7321, 0.8129, 0.5716], ["O", 0.9468, 0.163, 0.974], ["Zr", 0.8325, 0.204, 0.6977], ["Zr", 0.9081, 0.8906, 0.7498], ["Zr", 0.2743, 0.0801, 0.7515], ["O", 0.7136, 0.008, 0.7465], ["O", 0.7509, 0.7691, 0.7111], ["O", 0.435, 0.0252, 0.7091], ["Zr", 0.1609, 0.5517, 0.8908], ["O", 0.7559, 0.2523, 0.475], ["O", 0.259, 0.7482, 0.4732], ["O", 0.1244, 0.9188, 0.7406], ["O", 0.6135, 0.5036, 0.6899], ["O", 0.2608, 0.2141, 0.9741], ["O", 0.3132, 0.0422, 0.6044], ["O", 0.3461, 0.1663, 0.8702], ["O", 0.8484, 0.4546, 0.9739], ["O", 0.8599, 0.6572, 0.6404], ["O", 0.6316, 0.3387, 0.839], ["O", 0.8849, 0.8329, 0.8156], ["Zr", 0.1146, 0.015, 0.6366], ["O", 0.4968, 0.2253, 0.5857], ["O", 0.1947, 0.6136, 0.7779], ["O", 0.351, 0.9392, 0.9719], ["O", 0.5454, 0.842, 0.4757], ["O", 0.6819, 0.158, 0.65], ["O", 0.0455, 0.3532, 0.4747], ["O", 0.883, 0.4881, 0.7786], ["O", 0.4807, 0.1578, 0.4761], ["O", 0.6211, 0.0239, 0.84], ["Zr", 0.8259, 0.473, 0.8442], ["Zr", 0.4878, 0.0728, 0.6426], ["O", 0.2748, 0.3934, 0.7277], ["O", 0.5892, 0.8908, 0.6516], ["O", 0.0734, 0.3971, 0.8432], ["Zr", 0.037, 0.1801, 0.8388], ["Zr", 0.1881, 0.7289, 0.7117], ["Zr", 0.5925, 0.6641, 0.5475], ["O", 0.2714, 0.4229, 0.5948], ["O", 0.17, 0.4286, 0.946], ["O", 0.6488, 0.05, 0.9748], ["O", 0.0744, 0.6814, 0.5605], ["Zr", 0.2323, 0.6416, 0.5991], ["O", 0.0518, 0.9467, 0.5012], ["O", 0.4486, 0.2188, 0.7783], ["O", 0.6319, 0.5096, 0.5859], ["O", 0.9224, 0.1092, 0.7824], ["O", 0.9607, 0.6111, 0.8773], ["O", 0.9858, 0.6647, 0.4728], ["O", 0.9852, 0.6933, 0.7244], ["O", 0.8207, 0.937, 0.476]]}, "structure_after_r2scan": {"lattice_angstrom": [[8.708, 4.354, 0.0], [-4.354, 8.708, 0.0], [0.0, 0.0, 29.07]], "sites_fractional": [["Si", 0.9789, 0.9805, 0.4538], ["Si", 0.3254, 0.1194, 0.4551], ["Si", 0.189, 0.3967, 0.4463], ["Si", 0.4731, 0.4932, 0.4505], ["Si", 0.4008, 0.7998, 0.4467], ["Si", 0.6858, 0.8945, 0.446], ["Si", 0.6143, 0.2061, 0.447], ["Si", 0.9016, 0.3008, 0.4487], ["Si", 0.8267, 0.6182, 0.4534], ["Si", 0.1209, 0.7058, 0.4435], ["C", 0.2518, 0.2477, 0.4123], ["C", 0.3502, 0.9582, 0.4151], ["C", 0.4478, 0.6476, 0.4113], ["C", 0.549, 0.3537, 0.4124], ["C", 0.6506, 0.0503, 0.4109], ["C", 0.7504, 0.7472, 0.4118], ["C", 0.85, 0.4568, 0.4151], ["C", 0.952, 0.1433, 0.4155], ["C", 0.0505, 0.8532, 0.4105], ["C", 0.1522, 0.5491, 0.4094], ["Si", 0.1015, 0.1953, 0.3759], ["Si", 0.2009, 0.9057, 0.3751], ["Si", 0.3011, 0.5992, 0.373], ["Si", 0.4003, 0.3, 0.3744], ["Si", 0.4989, 0.0024, 0.3746], ["Si", 0.6001, 0.696, 0.3746], ["Si", 0.6995, 0.405, 0.3758], ["Si", 0.8022, 0.0982, 0.3747], ["Si", 0.9005, 0.8, 0.3737], ["Si", 0.9992, 0.5016, 0.3743], ["C", 0.15, 0.05, 0.337], ["C", 0.45, 0.15, 0.337], ["C", 0.35, 0.45, 0.337], ["C", 0.65, 0.55, 0.337], ["C", 0.55, 0.85, 0.337], ["C", 0.85, 0.95, 0.337], ["C", 0.75, 0.25, 0.337], ["C", 0.05, 0.35, 0.337], ["C", 0.95, 0.65, 0.337], ["C", 0.25, 0.75, 0.337], ["Si", 0.0, 0.0, 0.2996], ["Si", 0.3, 0.1, 0.2996], ["Si", 0.2, 0.4, 0.2996], ["Si", 0.5, 0.5, 0.2996], ["Si", 0.4, 0.8, 0.2996], ["Si", 0.7, 0.9, 0.2996], ["Si", 0.6, 0.2, 0.2996], ["Si", 0.9, 0.3, 0.2996], ["Si", 0.8, 0.6, 0.2996], ["Si", 0.1, 0.7, 0.2996], ["C", 0.25, 0.25, 0.2621], ["C", 0.35, 0.95, 0.2621], ["C", 0.45, 0.65, 0.2621], ["C", 0.55, 0.35, 0.2621], ["C", 0.65, 0.05, 0.2621], ["C", 0.75, 0.75, 0.2621], ["C", 0.85, 0.45, 0.2621], ["C", 0.95, 0.15, 0.2621], ["C", 0.05, 0.85, 0.2621], ["C", 0.15, 0.55, 0.2621], ["Si", 0.1, 0.2, 0.2247], ["Si", 0.2, 0.9, 0.2247], ["Si", 0.3, 0.6, 0.2247], ["Si", 0.4, 0.3, 0.2247], ["Si", 0.5, 1.0, 0.2247], ["Si", 0.6, 0.7, 0.2247], ["Si", 0.7, 0.4, 0.2247], ["Si", 0.8, 0.1, 0.2247], ["Si", 0.9, 0.8, 0.2247], ["Si", 1.0, 0.5, 0.2247], ["C", 0.15, 0.05, 0.1872], ["C", 0.45, 0.15, 0.1872], ["C", 0.35, 0.45, 0.1872], ["C", 0.65, 0.55, 0.1872], ["C", 0.55, 0.85, 0.1872], ["C", 0.85, 0.95, 0.1872], ["C", 0.75, 0.25, 0.1872], ["C", 0.05, 0.35, 0.1872], ["C", 0.95, 0.65, 0.1872], ["C", 0.25, 0.75, 0.1872], ["Si", 0.0, 0.0, 0.1498], ["Si", 0.3, 0.1, 0.1498], ["Si", 0.2, 0.4, 0.1498], ["Si", 0.5, 0.5, 0.1498], ["Si", 0.4, 0.8, 0.1498], ["Si", 0.7, 0.9, 0.1498], ["Si", 0.6, 0.2, 0.1498], ["Si", 0.9, 0.3, 0.1498], ["Si", 0.8, 0.6, 0.1498], ["Si", 0.1, 0.7, 0.1498], ["C", 0.25, 0.25, 0.1123], ["C", 0.35, 0.95, 0.1123], ["C", 0.45, 0.65, 0.1123], ["C", 0.55, 0.35, 0.1123], ["C", 0.65, 0.05, 0.1123], ["C", 0.75, 0.75, 0.1123], ["C", 0.85, 0.45, 0.1123], ["C", 0.95, 0.15, 0.1123], ["C", 0.05, 0.85, 0.1123], ["C", 0.15, 0.55, 0.1123], ["Si", 0.101, 0.2013, 0.0756], ["Si", 0.1986, 0.8978, 0.0751], ["Si", 0.2963, 0.597, 0.0728], ["Si", 0.4003, 0.297, 0.0748], ["Si", 0.5013, 0.9971, 0.0755], ["Si", 0.5998, 0.6988, 0.0748], ["Si", 0.6995, 0.4002, 0.0752], ["Si", 0.7981, 0.1025, 0.0755], ["Si", 0.9001, 0.8021, 0.0744], ["Si", 0.0039, 0.5029, 0.0731], ["C", 0.1497, 0.0495, 0.0396], ["C", 0.4523, 0.1442, 0.0383], ["C", 0.3481, 0.4427, 0.0357], ["C", 0.649, 0.548, 0.0376], ["C", 0.5486, 0.8482, 0.0373], ["C", 0.8466, 0.9552, 0.0384], ["C", 0.7494, 0.2519, 0.0377], ["C", 0.0542, 0.3499, 0.0362], ["C", 0.9533, 0.6556, 0.0347], ["C", 0.2444, 0.7493, 0.0346], ["Si", 0.993, 0.0211, 0.0038], ["Si", 0.3047, 0.0811, 0.0035], ["Si", 0.2105, 0.3657, 0.9969], ["Si", 0.5, 0.4947, 0.0009], ["Si", 0.4011, 0.7917, 0.0008], ["Si", 0.6993, 0.9013, 0.0013], ["Si", 0.6001, 0.1978, 0.0015], ["Si", 0.8987, 0.3074, 0.0018], ["Si", 0.7985, 0.6015, 0.0016], ["Si", 0.0884, 0.7341, 0.9939], ["Zr", 0.4398, 0.3175, 0.8397], ["Zr", 0.9356, 0.7978, 0.5387], ["O", 0.4415, 0.2732, 0.6685], ["O", 0.4721, 0.797, 0.8761], ["O", 0.2178, 0.7353, 0.8617], ["O", 0.8204, 0.3593, 0.6543], ["O", 0.5635, 0.5323, 0.4932], ["Zr", 0.8442, 0.5388, 0.6975], ["O", 0.7441, 0.7486, 0.9781], ["O", 0.1288, 0.1949, 0.6093], ["O", 0.1065, 0.6818, 0.9418], ["O", 0.585, 0.7571, 0.7934], ["O", 0.1084, 0.9826, 0.875], ["O", 0.71, 0.2595, 0.7433], ["O", 0.0151, 0.3483, 0.7067], ["O", 0.3381, 0.9205, 0.8027], ["O", 0.927, 0.9905, 0.6821], ["O", 0.1927, 0.5478, 0.6649], ["Zr", 0.4986, 0.3612, 0.7335], ["Zr", 0.3941, 0.6671, 0.8113], ["O", 0.5499, 0.3456, 0.9749], ["Zr", 0.8057, 0.8355, 0.641], ["Zr", 0.7373, 0.1395, 0.8074], ["O", 0.3701, 0.5027, 0.8648], ["O", 0.8828, 0.2473, 0.8562], ["Zr", 0.3031, 0.2093, 0.567], ["O", 0.449, 0.6435, 0.9755], ["Zr", 0.2056, 0.3341, 0.6643], ["O", 0.2456, 0.1364, 0.5035], ["O", 0.197, 0.1223, 0.6901], ["O", 0.2062, 0.8038, 0.6472], ["O", 0.4761, 0.4809, 0.7877], ["O", 0.7774, 0.6553, 0.5055], ["Zr", 0.6744, 0.8047, 0.8572], ["Zr", 0.6207, 0.3513, 0.6309], ["O", 0.8225, 0.8595, 0.9031], ["O", 0.967, 0.9129, 0.5982], ["O", 0.1571, 0.2042, 0.7814], ["O", 0.3257, 0.4413, 0.4752], ["Zr", 0.1074, 0.4198, 0.7706], ["Zr", 0.5771, 0.8427, 0.7296], ["O", 0.3983, 0.7259, 0.7342], ["O", 0.6911, 0.5959, 0.8626], ["Zr", 0.3242, 0.9412, 0.8688], ["O", 0.0382, 0.8888, 0.974], ["Zr", 0.9965, 0.7987, 0.8807], ["O", 0.409, 0.692, 0.572], ["O", 0.7399, 0.8011, 0.5739], ["O", 0.9473, 0.1624, 0.9752], ["Zr", 0.8407, 0.1897, 0.6962], ["Zr", 0.919, 0.8693, 0.7542], ["Zr", 0.2826, 0.0625, 0.7523], ["O", 0.7281, 0.9868, 0.7503], ["O", 0.7636, 0.7507, 0.7128], ["O", 0.4473, 0.0085, 0.7106], ["Zr", 0.1773, 0.5384, 0.8898], ["O", 0.7565, 0.2526, 0.4748], ["O", 0.2594, 0.7487, 0.473], ["O", 0.1332, 0.898, 0.7409], ["O", 0.6215, 0.4826, 0.6911], ["O", 0.2594, 0.2151, 0.9747], ["O", 0.3221, 0.0261, 0.6045], ["O", 0.3251, 0.1539, 0.8658], ["O", 0.8487, 0.4534, 0.9752], ["O", 0.8721, 0.6436, 0.6414], ["O", 0.6403, 0.3117, 0.8416], ["O", 0.8908, 0.7981, 0.8179], ["Zr", 0.1246, 0.9979, 0.638], ["O", 0.5033, 0.2107, 0.5866], ["O", 0.211, 0.5969, 0.78], ["O", 0.3512, 0.9392, 0.9726], ["O", 0.5458, 0.8422, 0.4755], ["O", 0.6892, 0.1427, 0.6501], ["O", 0.0461, 0.3522, 0.4744], ["O", 0.8939, 0.464, 0.7806], ["O", 0.4809, 0.1583, 0.4762], ["O", 0.6372, 0.0107, 0.8432], ["Zr", 0.8244, 0.4594, 0.8449], ["Zr", 0.4946, 0.0568, 0.6437], ["O", 0.2834, 0.3811, 0.728], ["O", 0.6003, 0.8764, 0.6538], ["O", 0.1257, 0.3787, 0.8423], ["Zr", 0.0656, 0.1659, 0.8427], ["Zr", 0.2001, 0.7102, 0.7133], ["Zr", 0.5987, 0.6537, 0.5493], ["O", 0.2772, 0.4076, 0.5956], ["O", 0.1852, 0.44, 0.9494], ["O", 0.6483, 0.0498, 0.9754], ["O", 0.0793, 0.6722, 0.5609], ["Zr", 0.2364, 0.6268, 0.5997], ["O", 0.0507, 0.9443, 0.5022], ["O", 0.445, 0.204, 0.779], ["O", 0.6403, 0.4988, 0.5871], ["O", 0.937, 0.0673, 0.7939], ["O", 0.9735, 0.5818, 0.8739], ["O", 0.9863, 0.6634, 0.4729], ["O", 0.9993, 0.665, 0.7274], ["O", 0.8206, 0.9364, 0.4765]]}, "definitions": "The barrier for holes is the channel's valence edge less the insulator's, and that for electrons is the insulator's conduction edge less the channel's. By our own rule, the glass's valence edge passes over one filled level for every 20 anions, which in oxides usually puts it 0.2 to 0.7 eV under the highest, and with nitrogen can put it further. Its conduction edge passes over up to as many empty levels that are spread over fewer than ten atoms.", "run_times": ["r²SCAN and HSE06 on the channel's crystal in our DFT code (8 atoms): 9 s on 16 vCPUs (AMD EPYC).", "melt, quench and vibrations of the glass with PET-MAD, 6 runs (99 atoms): 888 to 1,535 s each on 4 vCPUs (AMD EPYC, Intel Xeon).", "r²SCAN relaxation of the glass in our DFT code, 6 runs (99 atoms): 70 to 394 s each on 16 vCPUs (AMD EPYC, Intel Xeon).", "levels of the glass in our DFT code, once with HSE06 and twice with dielectric-dependent PBE0, 6 runs (99 atoms): 195 to 486 s each on 16 vCPUs (AMD EPYC, Intel Xeon).", "melt and quench of the insulator on the channel with PET-MAD, 10 runs (228 atoms): 1,107 to 1,893 s each on 16 vCPUs (AMD EPYC).", "r²SCAN relaxation of the stack in our DFT code, 10 runs (228 atoms): 96 to 361 s each on 16 vCPUs (AMD EPYC, Intel Xeon)."]}